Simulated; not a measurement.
{"material": "KTaO₃/LaAl₀.₅Lu₀.₅O₃ on SrTiO₃(001)", "family": "junctions of perovskite oxides", "design": {"substrate": "SrTiO3", "face": "001", "first": "KTaO3", "second": "LaAl0.5Lu0.5O3"}, "junction": "KTaO₃/LaAl₀.₅Lu₀.₅O₃ on SrTiO₃(001)", "structure": "perovskite", "substrate": "SrTiO₃", "face": "(001)", "method": {"program": "dft", "version": "0.2.0 for most permittivities and relaxations of superlattices", "settings": "PAW at 520 eV. Each layer is relaxed in r²SCAN as a strained bulk crystal. Its band edges are those of a dielectric-dependent hybrid, which is PBE0 with its share of exact exchange set once to the inverse of the layer's electronic permittivity in r²SCAN. r²SCAN adds the shifts from a finer k-mesh and from spin–orbit coupling. The potentials at the atoms of an r²SCAN superlattice line up the two layers, whose middles are held while the interfaces relax, and the barriers are the mean of its two interfaces'."}, "check_against_measurements": {"summary": "The barrier for holes was compared with five measured junctions (Schafranek et al., 2011; Treske et al., 2015; Baniecki et al., 2017; Kim et al., 2019; Hoffmann et al., 2026), which are too few for a verdict. Two of the five are photoemission values that their authors think 0.3 and 0.4 eV too small, and two more junctions were left out since laboratories disagree. Its mean error was 0.58 eV in a value, more than the measured values' mean size of 0.34 eV, and 0.43 eV in a change between two junctions, which beats predicting no change (0.73 eV) only through one of the five. Two barriers calculated as 1.1 eV were measured as 0.16 and 0.30 eV, and one calculated as −0.54 eV as 0.15 eV. HSE06, which hadn't been chosen beforehand, did better on the same five, with 0.37 eV in a value and 0.16 eV in a change. The barrier for electrons did worse than predicting no change, with a mean error of 1.2 eV on six junctions, whose values were derived from valence offsets and gaps, or from tunnelling fits that their authors call underestimates (Kim et al., 2017 and 2019; Cho et al., 2021). Alloys and the gaps are unchecked.", "properties": {"barrier for holes": {"bar": "missed, with too few cases, an error in a change of 0.43 eV, against a bar of 0.35 and 0.73 for predicting no change, and an error in a value of 0.58 eV, against a bar of 0.17", "least_change_taken_as_resolved": "0.75 eV"}}, "failed": {"barrier for electrons": "an error in a change of 0.83 eV, against a bar of 0.13 and 0.27 for predicting no change"}}, "warnings": "An alloy is one small ordered cell, the interfaces are undoped, and the atoms don't vibrate. Whether a layer could be grown, or would relax its strain, separate or take another structure, is untested. Each bulk layer keeps a centre of inversion, so a ferroelectric is calculated unpolarised. The superlattice's free planes can polarise. In five junctions with a titanate, barring their moves in the plane changed the r²SCAN line-up by up to 0.05 eV. Relaxed in the DFT code's r²SCAN, eleven alloys' lattice constants lay from 0.1% below to 0.8% above the interpolated ones, so an alloy's strains can be out by that much. Two B cations in equal amounts are in rock-salt order, whose gap may be far from a random alloy's. The layers share an AO plane at one interface and a BO₂ plane at the other, and the barriers are the mean of the two. Those planes leave no charge even where the cations' valences differ, so any electron gas is left out.", "definitions": "The barrier for electrons is the second layer's conduction edge less the first's, and that for holes is the first's valence edge less the second's. Of the four methods, the last is the result, and the only one that the check against measurements speaks of. The substrate only sets the lattice in the plane. Strain is positive under tension, against a lattice that in an alloy is interpolated linearly between calculated ones.", "barriers_from_the_first_layer_into_the_second_eV": {"r²SCAN": {"electrons": 2.632, "holes": -0.594}, "HSE06": {"electrons": 3.013, "holes": -0.349}, "dielectric-dependent hybrid": {"electrons": 3.065, "holes": -0.243}, "that hybrid with spin–orbit coupling": {"electrons": 3.218, "holes": -0.413}}, "calculated_alignment": "staggered (type II)", "layers": [{"material": "KTaO₃", "is_an_ordered_model_of_an_alloy": false, "strains_along_the_cell_vectors_in_the_plane_percent": [-2.11, -2.11], "principal_strains_in_the_plane_percent": [-2.11, -2.11], "strain_along_the_growth_percent": 0.8, "mean_bonds_A": {"Ta–O": 1.972}, "mean_B_O_B_angles_degrees": {"in the plane": 179.8, "across the plane": 180.0}, "electronic_permittivity_r2scan": 4.86, "share_of_exact_exchange": 0.206, "orbitals_of_the_edges_r2scan": {"valence": {"O 2p": 0.999}, "conduction": {"Ta 5d": 1.0}}, "gap_eV": {"r²SCAN": 2.68, "HSE06": 3.64, "dielectric-dependent hybrid": 3.999, "that hybrid with spin–orbit coupling": 3.854}, "structure_before_relaxing_A": {"symbols": ["O", "O", "O", "O", "O", "O", "O", "O", "O", "O", "O", "O", "Ta", "Ta", "Ta", "Ta", "K", "K", "K", "K"], "cell": [[5.524, 0.0, 0.0], [0.0, 5.524, 0.0], [0.0, 0.0, 8.082705]], "positions": [[1.2429, 1.5191, -0.202078], [4.0049, 1.2429, 0.202078], [1.5191, 4.2811, -0.202078], [4.2811, 4.0049, 0.202078], [0.276186, 0.0, 2.020676], [2.485814, 2.762, 2.020676], [1.2429, 1.5191, 4.24343], [4.0049, 1.2429, 3.839274], [1.5191, 4.2811, 4.24343], [4.2811, 4.0049, 3.839274], [-0.276186, 0.0, 6.062029], [3.038186, 2.762, 6.062029], [0.0, 0.0, 0.0], [2.762, 2.762, 0.0], [0.0, 0.0, 4.041352], [2.762, 2.762, 4.041352], [2.762, 0.0, 2.020676], [0.0, 2.762, 2.020676], [2.762, 0.0, 6.062029], [0.0, 2.762, 6.062029]]}, "structure_after_relaxing_A": {"symbols": ["O", "O", "O", "O", "O", "O", "O", "O", "O", "O", "O", "O", "Ta", "Ta", "Ta", "Ta", "K", "K", "K", "K"], "cell": [[5.524, 0.0, 0.0], [0.0, 5.524, 0.0], [0.0, 0.0, 8.043456]], "positions": [[1.378832, 1.383162, 8.042561], [4.140832, 1.378838, 0.000896], [1.383168, 4.145162, 8.042561], [4.145168, 4.140838, 0.000896], [0.00083, 0.000186, 2.010864], [2.76117, 2.762186, 2.010864], [1.378832, 1.383162, 4.022624], [4.140832, 1.378838, 4.020832], [1.383168, 4.145162, 4.022624], [4.145168, 4.140838, 4.020832], [5.52317, -0.000186, 6.032592], [2.76283, 2.761814, 6.032592], [0.0, 0.0, -0.0], [2.762, 2.762, -0.0], [0.0, 0.0, 4.021728], [2.762, 2.762, 4.021728], [2.761977, -3e-06, 2.010864], [2.3e-05, 2.761997, 2.010864], [2.762023, 3e-06, 6.032592], [-2.3e-05, 2.762003, 6.032592]]}}, {"material": "LaAl₀.₅Lu₀.₅O₃", "is_an_ordered_model_of_an_alloy": true, "strains_along_the_cell_vectors_in_the_plane_percent": [-2.04, -2.04], "principal_strains_in_the_plane_percent": [-2.04, -2.04], "strain_along_the_growth_percent": 2.4, "mean_bonds_A": {"Al–O": 1.917, "Lu–O": 2.161}, "warning": "The spin–orbit shift of a valence edge with Lu 4f in it is r²SCAN's, and is too large. In LaLuO₃ the DFT code gives 0.21 eV in r²SCAN, and 0.04 eV in the hybrid itself.", "mean_B_O_B_angles_degrees": {"in the plane": 152.2, "across the plane": 154.2}, "electronic_permittivity_r2scan": 4.43, "share_of_exact_exchange": 0.226, "orbitals_of_the_edges_r2scan": {"valence": {"O 2p": 0.746, "Lu 4f": 0.22, "La 5p": 0.008, "La 5d": 0.016, "La 4f": 0.005}, "conduction": {"O 2s": 0.011, "O 2p": 0.025, "Lu 5d": 0.129, "La 5d": 0.22, "La 4f": 0.611}}, "gap_eV": {"r²SCAN": 4.718, "HSE06": 6.305, "dielectric-dependent hybrid": 6.821, "that hybrid with spin–orbit coupling": 6.658}, "structure_before_relaxing_A": {"symbols": ["O", "O", "O", "O", "O", "O", "O", "O", "O", "O", "O", "O", "Al", "Lu", "Lu", "Al", "La", "La", "La", "La"], "cell": [[5.524, 0.0, 0.0], [0.0, 5.524, 0.0], [0.0, 0.0, 8.073192]], "positions": [[1.2429, 1.5191, -0.201849], [4.0049, 1.2429, 0.201849], [1.5191, 4.2811, -0.201849], [4.2811, 4.0049, 0.201849], [0.276174, 0.0, 2.018298], [2.485826, 2.762, 2.018298], [1.2429, 1.5191, 4.238445], [4.0049, 1.2429, 3.834747], [1.5191, 4.2811, 4.238445], [4.2811, 4.0049, 3.834747], [-0.276174, 0.0, 6.054894], [3.038174, 2.762, 6.054894], [0.0, 0.0, 0.0], [2.762, 2.762, 0.0], [0.0, 0.0, 4.036596], [2.762, 2.762, 4.036596], [2.762, 0.0, 2.018298], [0.0, 2.762, 2.018298], [2.762, 0.0, 6.054894], [0.0, 2.762, 6.054894]]}, "structure_after_relaxing_A": {"symbols": ["O", "O", "O", "O", "O", "O", "O", "O", "O", "O", "O", "O", "Al", "Lu", "Lu", "Al", "La", "La", "La", "La"], "cell": [[5.524, 0.0, 0.0], [0.0, 5.524, 0.0], [0.13484, 0.0, 8.165471]], "positions": [[1.190714, 1.517611, 7.796451], [4.039779, 1.083532, 0.376689], [1.619061, 4.440468, 7.788782], [4.468126, 4.006389, 0.369021], [0.489544, 0.091267, 1.927756], [2.339876, 2.853267, 2.15498], [1.3452, 1.678468, 4.459425], [3.885294, 1.244389, 3.713715], [1.773546, 4.279611, 4.451756], [4.313641, 3.845532, 3.706047], [5.169296, -0.091267, 6.237716], [3.318964, 2.670733, 6.010491], [0.0, -0.0, -0.0], [2.762, 2.762, 0.0], [0.06742, 0.0, 4.082736], [2.82942, 2.762, 4.082736], [2.854968, -0.167083, 2.060161], [-0.025548, 2.594917, 2.022574], [2.803872, 0.167083, 6.10531], [0.160389, 2.929083, 6.142897]]}}], "superlattice": {"thicknesses_A": {"KTaO₃": 22.1, "LaAl₀.₅Lu₀.₅O₃": 26.5}, "atoms_held": [1, 3, 6, 8, 11, 14, 17, 20, 23, 26, 29, 31, 34, 36, 39, 42, 45, 48, 51, 53, 56, 59, 63, 66, 70, 73, 76, 79, 82, 85, 89, 92, 95, 98, 102, 105, 108, 111, 115, 118], "structure_before_relaxing_A": {"symbols": ["O", "O", "O", "O", "O", "O", "O", "O", "O", "O", "O", "O", "O", "O", "O", "O", "O", "O", "O", "O", "O", "O", "O", "O", "O", "O", "O", "O", "O", "O", "O", "O", "O", "Ta", "Ta", "Ta", "Ta", "Ta", "Ta", "Ta", "Ta", "Ta", "Ta", "Ta", "K", "K", "K", "K", "K", "K", "K", "K", "K", "K", "K", "O", "O", "O", "O", "O", "O", "O", "O", "O", "O", "O", "O", "O", "O", "O", "O", "O", "O", "O", "O", "O", "O", "O", "O", "O", "O", "O", "O", "O", "O", "O", "O", "O", "O", "O", "O", "O", "O", "O", "Al", "Al", "Al", "Lu", "Lu", "Lu", "Lu", "Lu", "Lu", "Lu", "Al", "Al", "Al", "La", "La", "La", "La", "La", "La", "La", "La", "La", "La", "La", "La", "La"], "cell": [[5.524, 0.0, 0.0], [0.0, 5.524, 0.0], [0.43823, 0.0, 48.657285]], "positions": [[1.817062, 1.383162, 48.65639], [1.378832, 1.383162, 8.042561], [1.378832, 1.383162, 16.086017], [4.140832, 1.378838, 8.044352], [4.140832, 1.378838, 16.087808], [1.821398, 4.145162, 48.65639], [1.383168, 4.145162, 8.042561], [1.383168, 4.145162, 16.086017], [4.145168, 4.140838, 8.044352], [4.145168, 4.140838, 16.087808], [5.52483, 0.000186, 2.010864], [5.52483, 0.000186, 10.05432], [5.52483, 0.000186, 18.097776], [2.76117, 2.762186, 2.010864], [2.76117, 2.762186, 10.05432], [2.76117, 2.762186, 18.097776], [1.378832, 1.383162, 4.022624], [1.378832, 1.383162, 12.06608], [1.378832, 1.383162, 20.109536], [4.140832, 1.378838, 4.020832], [4.140832, 1.378838, 12.064288], [4.140832, 1.378838, 20.107744], [1.383168, 4.145162, 4.022624], [1.383168, 4.145162, 12.06608], [1.383168, 4.145162, 20.109536], [4.145168, 4.140838, 4.020832], [4.145168, 4.140838, 12.064288], [4.145168, 4.140838, 20.107744], [5.52317, 5.523814, 6.032592], [5.52317, 5.523814, 14.076048], [2.76283, 2.761814, 6.032592], [2.76283, 2.761814, 14.076048], [2.76283, 2.761814, 22.119504], [0.0, 0.0, -0.0], [5.524, 0.0, 8.043456], [5.524, 0.0, 16.086912], [2.762, 2.762, 8.043456], [2.762, 2.762, 16.086912], [5.524, 0.0, 4.021728], [5.524, 0.0, 12.065184], [5.524, 0.0, 20.10864], [2.762, 2.762, 4.021728], [2.762, 2.762, 12.065184], [2.762, 2.762, 20.10864], [2.761977, 5.523997, 2.010864], [2.761977, 5.523997, 10.05432], [2.761977, 5.523997, 18.097776], [5.524023, 2.761997, 2.010864], [5.524023, 2.761997, 10.05432], [5.524023, 2.761997, 18.097776], [2.762023, 3e-06, 6.032592], [2.762023, 3e-06, 14.076048], [5.523977, 2.762003, 6.032592], [5.523977, 2.762003, 14.076048], [5.523977, 2.762003, 22.119504], [1.089584, 1.517611, 23.791852], [1.224424, 1.517611, 31.957323], [1.359264, 1.517611, 40.122794], [4.073489, 1.083532, 24.537561], [4.208329, 1.083532, 32.703032], [4.343169, 1.083532, 40.868503], [4.039779, 1.083532, 0.376689], [1.517931, 4.440468, 23.784183], [1.652771, 4.440468, 31.949654], [1.787611, 4.440468, 40.115125], [4.501836, 4.006389, 24.529893], [4.636676, 4.006389, 32.695364], [4.771516, 4.006389, 40.860835], [4.468126, 4.006389, 0.369021], [0.523254, 0.091267, 26.088628], [0.658094, 0.091267, 34.254099], [0.792934, 0.091267, 42.41957], [2.373586, 2.853267, 26.315852], [2.508426, 2.853267, 34.481323], [2.643266, 2.853267, 42.646794], [1.37891, 1.678468, 28.620297], [1.51375, 1.678468, 36.785768], [1.64859, 1.678468, 44.951239], [3.919004, 1.244389, 27.874587], [4.053844, 1.244389, 36.040058], [4.188684, 1.244389, 44.205529], [1.807256, 4.279611, 28.612628], [1.942096, 4.279611, 36.778099], [2.076936, 4.279611, 44.94357], [4.347351, 3.845532, 27.866919], [4.482191, 3.845532, 36.03239], [4.617031, 3.845532, 44.197861], [5.068166, 5.432733, 22.233117], [5.203006, 5.432733, 30.398588], [5.337846, 5.432733, 38.564059], [5.472686, 5.432733, 46.72953], [3.352674, 2.670733, 30.171363], [3.487514, 2.670733, 38.336834], [3.622354, 2.670733, 46.502305], [5.55771, 0.0, 24.160872], [5.69255, 0.0, 32.326343], [5.82739, 0.0, 40.491814], [2.79571, 2.762, 24.160872], [2.93055, 2.762, 32.326343], [3.06539, 2.762, 40.491814], [2.762, 2.762, -0.0], [5.62513, 0.0, 28.243608], [5.75997, 0.0, 36.409079], [5.89481, 0.0, 44.57455], [2.86313, 2.762, 28.243608], [2.99797, 2.762, 36.409079], [3.13281, 2.762, 44.57455], [2.888678, 5.356917, 26.221033], [3.023518, 5.356917, 34.386504], [3.158358, 5.356917, 42.551975], [5.532162, 2.594917, 26.183446], [5.667002, 2.594917, 34.348917], [5.801842, 2.594917, 42.514388], [2.702742, 0.167083, 22.100711], [2.837582, 0.167083, 30.266182], [2.972422, 0.167083, 38.431653], [3.107262, 0.167083, 46.597124], [5.718099, 2.929083, 30.303769], [5.852939, 2.929083, 38.46924], [0.463779, 2.929083, 46.634711]]}, "structure_after_relaxing_A": {"symbols": ["O", "O", "O", "O", "O", "O", "O", "O", "O", "O", "O", "O", "O", "O", "O", "O", "O", "O", "O", "O", "O", "O", "O", "O", "O", "O", "O", "O", "O", "O", "O", "O", "O", "Ta", "Ta", "Ta", "Ta", "Ta", "Ta", "Ta", "Ta", "Ta", "Ta", "Ta", "K", "K", "K", "K", "K", "K", "K", "K", "K", "K", "K", "O", "O", "O", "O", "O", "O", "O", "O", "O", "O", "O", "O", "O", "O", "O", "O", "O", "O", "O", "O", "O", "O", "O", "O", "O", "O", "O", "O", "O", "O", "O", "O", "O", "O", "O", "O", "O", "O", "O", "Al", "Al", "Al", "Lu", "Lu", "Lu", "Lu", "Lu", "Lu", "Lu", "Al", "Al", "Al", "La", "La", "La", "La", "La", "La", "La", "La", "La", "La", "La", "La", "La"], "cell": [[5.524, 0.0, 0.0], [0.0, 5.524, 0.0], [0.43823, 0.0, 48.657285]], "positions": [[1.46142, 1.542608, 48.186143], [1.378832, 1.383162, 8.042561], [1.384652, 1.372153, 16.061395], [4.140832, 1.378838, 8.044352], [4.142029, 1.382495, 16.104867], [1.954785, 4.458161, 48.146299], [1.383168, 4.145162, 8.042561], [1.372101, 4.13086, 16.059856], [4.145168, 4.140838, 8.044352], [4.134211, 4.140848, 16.097176], [5.606453, 0.012234, 1.981027], [5.52483, 0.000186, 10.05432], [5.578281, -0.009607, 18.087785], [2.662406, 2.77165, 2.133676], [2.76117, 2.762186, 10.05432], [2.689791, 2.769026, 18.085942], [1.372623, 1.360321, 4.093098], [1.378832, 1.383162, 12.06608], [1.294438, 1.465638, 20.216358], [4.145212, 1.373484, 4.027856], [4.140832, 1.378838, 12.064288], [3.988254, 1.223299, 20.02106], [1.354476, 4.137445, 4.093545], [1.383168, 4.145162, 12.06608], [1.55687, 4.313796, 20.285329], [4.135488, 4.15176, 4.027931], [4.145168, 4.140838, 12.064288], [4.287242, 3.999681, 20.003662], [5.500958, 5.52295, 6.045469], [5.52317, 5.523814, 14.076048], [2.769874, 2.761811, 6.070047], [2.76283, 2.761814, 14.076048], [2.953326, 2.689559, 22.014323], [-0.088026, -0.003914, 0.035566], [5.524, 0.0, 8.043456], [5.525048, -0.005366, 16.098512], [2.762, 2.762, 8.043456], [2.75477, 2.758595, 16.059715], [5.522273, -0.007889, 4.083808], [5.524, 0.0, 12.065184], [5.489873, 0.016829, 20.149693], [2.748825, 2.754101, 4.034506], [2.762, 2.762, 12.065184], [2.775022, 2.790531, 20.073038], [2.74702, 5.503773, 2.095737], [2.761977, 5.523997, 10.05432], [2.752558, 5.518997, 18.05585], [5.495118, 2.734113, 2.091279], [5.524023, 2.761997, 10.05432], [5.519359, 2.743285, 18.059188], [2.758742, -0.00305, 6.058091], [2.762023, 3e-06, 14.076048], [5.517674, 2.758744, 6.058084], [5.523977, 2.762003, 14.076048], [5.575672, 2.827603, 22.246115], [1.257749, 1.389886, 23.986909], [1.224424, 1.517611, 31.957323], [1.364435, 1.515441, 40.099813], [4.145763, 1.078449, 24.453051], [4.208329, 1.083532, 32.703032], [4.342661, 1.086934, 40.824553], [3.812283, 0.963778, -0.032192], [1.590873, 4.445624, 23.93626], [1.652771, 4.440468, 31.949654], [1.784447, 4.434423, 40.094119], [4.499767, 4.06661, 24.560334], [4.636676, 4.006389, 32.695364], [4.764754, 4.00897, 40.821974], [4.548331, 3.823588, -0.030913], [0.504599, 0.06482, 26.164706], [0.658094, 0.091267, 34.254099], [0.786293, 0.088134, 42.332639], [2.415158, 2.861581, 26.350773], [2.508426, 2.853267, 34.481323], [2.652202, 2.852788, 42.587914], [1.388162, 1.693728, 28.630202], [1.51375, 1.678468, 36.785768], [1.633215, 1.675483, 44.812728], [3.929288, 1.247118, 27.896693], [4.053844, 1.244389, 36.040058], [4.184774, 1.244603, 44.138565], [1.829907, 4.294848, 28.624334], [1.942096, 4.279611, 36.778099], [2.064372, 4.283056, 44.811083], [4.37956, 3.83894, 27.895743], [4.482191, 3.845532, 36.03239], [4.619169, 3.836108, 44.14265], [5.266895, 5.513125, 22.06365], [5.204828, 5.435649, 30.422351], [5.337846, 5.432733, 38.564059], [5.516148, 5.455612, 46.572025], [3.358945, 2.67507, 30.182334], [3.487514, 2.670733, 38.336834], [3.555452, 2.671201, 46.402017], [5.645838, -0.016934, 24.300389], [5.69255, 0.0, 32.326343], [5.82318, 0.00012, 40.450912], [2.829258, 2.755573, 24.209516], [2.93055, 2.762, 32.326343], [3.067358, 2.761761, 40.457838], [2.722615, 2.793849, 0.000685], [5.63133, 0.010218, 28.282281], [5.75997, 0.0, 36.409079], [5.897978, -0.002966, 44.447862], [2.88499, 2.771699, 28.263658], [2.99797, 2.762, 36.409079], [3.115511, 2.767907, 44.490516], [2.901256, 5.380197, 26.231843], [3.023518, 5.356917, 34.386504], [3.148301, 5.356683, 42.484512], [5.575536, 2.624191, 26.192674], [5.667002, 2.594917, 34.348917], [5.810486, 2.596377, 42.451566], [2.725457, 0.123183, 22.332456], [2.843684, 0.173278, 30.277282], [2.972422, 0.167083, 38.431653], [3.109974, 0.207076, 46.455615], [5.722646, 2.93545, 30.307235], [5.852939, 2.929083, 38.46924], [0.39845, 2.923472, 46.471799]]}}, "run_times": ["r²SCAN relaxation of a strained layer in the DFT code, 4 runs (20 atoms): 23 to 78 s each on 16 vCPUs (AMD EPYC).", "r²SCAN bands and permittivity of a strained layer in the DFT code, 2 runs (20 atoms): 101 to 107 s each on 16 vCPUs (AMD EPYC, Intel Xeon).", "r²SCAN, HSE06, dielectric-dependent hybrid and spin–orbit levels of a strained layer in the DFT code, 2 runs (20 atoms): 190 to 265 s each on 16 vCPUs (Intel Xeon).", "r²SCAN relaxation of the superlattice (120 atoms): 229 s on 16 vCPUs (AMD EPYC)."]}